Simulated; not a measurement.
{"step": "AlH3* + RhCl3* → AlH3Cl* + RhCl2*", "face": "Rh(111)", "about": "Part of a network of reactions for the thermal atomic layer deposition of Rh on itself. The slab was cut from the crystal at rev-vdW-DF2's lattice (a = 3.811 Å), and is 6.6 Å thick, with its lowest 50% of atoms held. In rev-vdW-DF2's tests of this slab with Cl, CO and an adatom, a finer k-mesh than the energies' moved an energy of adsorption by up to 0.01 eV (0.6%), a wider cell (where the site was the same) by 0.04 eV (2.1%), and more held layers by 0.06 eV (3.0%), where the percentages are of those energies' mean size. The clean slab has no moment in rev-vdW-DF2, but r²SCAN+rVV10 has a magnetic state that is 3 meV an atom lower, which isn't used.", "method": "Plane-wave PAW DFT in our DFT code. rev-vdW-DF2 made the structures and vibrations, from starts that learned potentials proposed, and r²SCAN+rVV10, optB88-vdW and RPBE are single points on those structures. optB88-vdW is close kin to rev-vdW-DF2, so their agreement shows little, and RPBE has no dispersion, so it binds large fragments too weakly. A star marks what is adsorbed. Each fragment is alone in its cell on a clean face, where a film that grows is crowded and rough. Energies are electronic, with no zero-point energy unless they say so. The slab is Rh64, with its lowest 32 atoms held, in a cell of 1.01 nm² by 25 Å, with a dipole correction. Its k-mesh is 2×2 shifted for structures and 3×3 shifted for energies, which are extrapolated from a Gaussian smearing of 0.2 eV. Each energy had a search for lower electronic states. rev-vdW-DF2's also tested for a magnet, and the other methods have spin only where it found one. Wavenumbers are with the slab held still, so by the reduced mass the stretch of a bond to one of its atoms is too low, by up to about half where that atom is much the lighter. Reactants and products are each at their lowest found, and apart, from runs that aren't among those timed here. For a metal complex that any cycle doses, a whole silane, H2, O2, O3 and N2O, that is only among the forms in which it lands from the gas. Atoms count as bonded within 1.22 times the sum of their covalent radii plus 0.1 Å, and hollows of different stacking aren't told apart.", "search": "The learned potential PET-MAD began 18 scans and 40 guesses with the bonds half made, and refined the lowest, which it also tried at 24 other places. Another learned potential climbed from 32 copies of the lowest tops. A second search began from a low pose of AlH3* that DFT had relaxed. DFT tried 1 of the lowest paths, and a lower one may exist. Moves between sites and conformers are taken to be faster than the step. One calculator jumped between all these structures, which is the likely cause of any warning on its trajectory's energy.", "known_errors": ["Against 15 barriers of small molecules on Ru, Rh, Ir and NiAl, derived from measurements (three are those of functionals that match molecular beams, one of them RPBE), the mean absolute error was 0.41 eV (46% of the mean size) in rev-vdW-DF2, 0.50 (55%) in r²SCAN+rVV10, 0.35 (39%) in optB88-vdW and 0.16 (18%) in RPBE. On average rev-vdW-DF2 put the 7 from the gas 0.56 eV (77%) too low, the 5 splittings on the surface 0.29 eV (31%) too low and the 3 recombinations 0.28 eV (22%) too high. In rev-vdW-DF2, 29 differences between them of over 0.2 eV (0.87 on average) were 58% off, and 86% had the right sign. So rev-vdW-DF2 missed our pass mark (0.2 eV and 25%, with differences under 50% off and 85% right in sign). RPBE met it. Trends between faces are barely tested. No measured case had a halogen, a precursor or a large ligand, or was on Mo or a silicide.", "In all 26 whole reactions that were checked against tabulated enthalpies (of metal halides, carbonyls and RuO₄), all four methods put the way from the gaseous precursor to the film too far uphill, by a mean 1.6 to 1.9 eV a molecule (47% to 57% of the mean size). Their spread doesn't show this error, and how it's shared among the steps is unknown.", "A random 162 steps were searched again on PET-MAD alone, about three times as hard and from another seed. In rev-vdW-DF2 its top was over 0.1 eV lower (about 14% of a typical barrier) in 24, and that much higher in 11. Only 10 of the lower ones were converged saddles that lead to the products, and those were at most 0.5 eV lower.", "As a test of the program alone, VASP made r²SCAN+rVV10 single points on the same structures for 1099 steps of smaller fragments without spin. Its barriers differed from our DFT code's by a mean 0.004 eV (0.6% of their mean size), and by at most 0.03."], "outcome": "The top is a saddle that was converged on DFT's forces, with a negative curvature along its mode. DFT relaxations from its two sides gave the structures before and after it. Those could stop at 0.05 eV/Å, so either may be a shelf and no true minimum.", "top_above_the_reactants_eV": {"rev-vdW-DF2": 0.44, "r²SCAN+rVV10": 0.45, "optB88-vdW": 0.48, "RPBE": 0.66, "range": "0.22 eV, 43% of their mean size (0.04 eV without RPBE)"}, "reaction_energy_eV": {"rev-vdW-DF2": -0.9, "r²SCAN+rVV10": -1.04, "optB88-vdW": -0.85, "RPBE": -1.19, "range": "0.34 eV, 34% of their mean size (0.19 eV without RPBE)", "signs": "agree"}, "rates": {"about": "By transition-state theory, at kT/h over the highest in free energy of the top and the two sides, with no tunnelling, diffusion or count of equivalent paths. Where two fragments meet, a constant is per site, and is to be multiplied by both coverages. The adsorbate's atoms vibrate harmonically on a rigid slab, with imaginary modes and those under 50 cm⁻¹ raised to that, which understates the entropy of what is loosely bound.", "°C": [200, 300, 400], "forward": {"rev-vdW-DF2_zero_point_change_to_the_top_eV": -0.01, "rev-vdW-DF2_prefactor_over_the_top_at_300_°C_per_s": "7.1e+11", "log10_rate_constant_per_s": {"rev-vdW-DF2": [7.3, 8.0, 8.6], "r²SCAN+rVV10": [7.2, 8.0, 8.6], "optB88-vdW": [6.8, 7.7, 8.3], "RPBE": [5.0, 6.2, 7.0], "range": [2.3, 1.8, 1.6], "range_without_RPBE": [0.5, 0.3, 0.3]}}, "backward": {"rev-vdW-DF2_zero_point_change_to_the_top_eV": -0.02, "rev-vdW-DF2_prefactor_over_the_top_at_300_°C_per_s": "7.1e+11", "log10_rate_constant_per_s": {"rev-vdW-DF2": [-2.2, 0.2, 1.9], "r²SCAN+rVV10": [-3.8, -1.1, 0.8], "optB88-vdW": [-2.1, 0.3, 2.0], "RPBE": [-7.6, -4.2, -1.8], "range": [5.5, 4.5, 3.8], "range_without_RPBE": [1.7, 1.4, 1.2]}}}, "in_rev-vdW-DF2": {"apart": {"AlH3*": "Al to 3 Rh; H to 1 Rh (×2)", "RhCl3*": "Rh to 3 Rh; Cl to 1 Rh (×3)", "AlH3Cl*": "Al to 3 Rh; H to 1 Rh (×3)", "RhCl2*": "Rh to 3 Rh; Cl to 2 Rh; Cl to 1 Rh"}, "along_the_path": {"before": {"eV_against_the_top_on_the_structures_mesh": -0.05, "parting_Rh5–Cl6_Å": 2.51, "forming_Al1–Cl6_Å": 3.7, "bonded": "Al to 3 Rh; H to 1 Rh (×3); Rh to 3 Rh; Cl to 1 Rh (×3)"}, "top": {"eV_against_the_top_on_the_structures_mesh": 0.0, "parting_Rh5–Cl6_Å": 2.85, "forming_Al1–Cl6_Å": 3.09, "bonded": "Al to 3 Rh; H to 1 Rh (×3); Rh to 3 Rh; Cl to 1 Rh (×3)"}, "after": {"eV_against_the_top_on_the_structures_mesh": -1.29, "parting_Rh5–Cl6_Å": 5.42, "forming_Al1–Cl6_Å": 2.1, "bonded": "Al to 3 Rh; H to 1 Rh (×3); Rh to 3 Rh; Cl to 1 Rh (×2)"}}, "at_the_top": {"bonds_to_the_slab_Å": {"Al1–Rh(s)": [2.38, 2.41, 2.53], "H2–Rh(s)": [1.69], "H3–Rh(s)": [1.66], "H4–Rh(s)": [1.67], "Rh5–Rh(s)": [2.52, 2.63, 2.67], "Cl6–Rh(s)": [2.38], "Cl7–Rh(s)": [2.4], "Cl8–Rh(s)": [2.41]}, "own_bonds_Å": {"Al1–H2": 1.84, "Al1–H3": 1.87, "Al1–H4": 1.85, "Rh5–Cl7": 2.34, "Rh5–Cl8": 2.33}, "bader_charge_e": -0.1, "bader_charges_e": {"Al1": 1.86, "H2": -0.38, "H3": -0.32, "H4": -0.34, "Rh5": 0.35, "Cl6": -0.48, "Cl7": -0.39, "Cl8": -0.4}, "work_function_eV": {"clean": 5.43, "with_it": 5.12}, "d_band_centre_of_the_bonded_atoms_when_clean_eV": -1.77, "largest_move_of_a_slab_atom_Å": 0.14, "wavenumbers_cm-1": "89i 35 66 74 79 91 132 174 187 198 212 216 242 265 285 388 391 459 679 757 821 1453 1556 1605", "structure_Å": "Al1 0.00 0.00 1.90; H2 1.60 0.92 1.83; H3 -1.28 1.34 1.64; H4 0.34 -1.81 1.74; Rh5 -5.31 0.11 2.07; Cl6 -2.80 -1.18 2.44; Cl7 -4.70 2.35 2.30; Cl8 -6.99 -1.48 2.35; Rh(s) 1.59 0.88 0.14; Rh(s) -1.16 0.93 0.04; Rh(s) 0.26 -1.56 0.09; Rh(s) -6.53 0.87 -0.01; Rh(s) -5.12 -1.48 -0.02; Rh(s) -3.82 0.83 -0.03; Rh(s) -2.47 -1.51 0.11; Rh(s) -5.16 3.18 0.09; Rh(s) -7.81 -1.51 0.09"}}, "run_times": ["a search for a fragment's poses with the learned potential PET-MAD (68 atoms): 220 s on 16 vCPUs (Intel Xeon).", "a search for a step's saddles with the learned potential PET-MAD, 2 runs (72 atoms): 997 to 2,346 s each on 16 vCPUs (AMD EPYC, Intel Xeon).", "rev-vdW-DF2 search for a saddle and its ends in our DFT code, with the learned potential PET-MAD choosing the steps, 2 runs (72 atoms): 530 to 1,066 s each on 16 vCPUs (AMD EPYC, Intel Xeon).", "rev-vdW-DF2 relaxation of a slab in our DFT code (64 atoms): 27 s on 16 vCPUs (AMD EPYC).", "rev-vdW-DF2 single point on a slab in our DFT code, with a search for lower electronic states, 3 runs (64 to 72 atoms): 18 to 1,411 s each on 16 vCPUs (AMD EPYC, Intel Xeon).", "r²SCAN+rVV10 single point on a slab in our DFT code, with a search for lower electronic states, 2 runs (64 to 72 atoms): 101 to 109 s each on 16 vCPUs (AMD EPYC).", "optB88-vdW single point on a slab in our DFT code, with a search for lower electronic states, 2 runs (64 to 72 atoms): 40 to 43 s each on 16 vCPUs (AMD EPYC).", "RPBE single point on a slab in our DFT code, with a search for lower electronic states, 2 runs (64 to 72 atoms): 29 to 56 s each on 16 vCPUs (AMD EPYC, Intel Xeon).", "searches for saddles and their ends with a learned potential, and not DFT (72 atoms): 19 s on one shared H100.", "rev-vdW-DF2 force constants of an adsorbate by finite differences in our DFT code, 2 runs (72 atoms): 381 to 430 s each on 16 vCPUs (AMD EPYC)."]}